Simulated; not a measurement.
{"series": "A free film of HfO2 with faces that come from the fluorite cube's {111}, 5 layers of cations thick, at its crystal's own lattice, with 4 × (O replaced by NH) on each face of the cell", "what_changes": "the phase and its face", "about": "These values are gathered from the members' own records, and the series may have further members that aren't given here. A pair of members is compared in the methods that have both. The methods disagree on it if two put it in opposite orders, each by more than any stated margin, and it's otherwise too close to tell if one is within that margin. Signs are counted likewise. A percentage is null where the mean size is within the margin. Agreement between methods doesn't show that they're right.", "quantities": [{"quantity": "the mean surface energy of its two faces, against free NH3 and H2O at 0 K, in J/m²", "methods_and_checks": ["Single points, in VASP unless another code is named, on r²SCAN+rVV10 structures that the learned potential PET-MAD searched, at 0 K with static nuclei. One-shot HSE06 is HSE06's energy and levels on r²SCAN+rVV10's orbitals, without self-consistency. It hasn't been checked against measurements. A search with twice the effort, from another seed, found a lower form, by over 0.02 J/m², in 3 of 34 films with an ending or moved ions that keep their phase. The largest gain was 0.09 J/m², or 8% of their mean surface energy. The records give the forms so found, but a film with no such start may have missed as much."], "members": [{"member": "monoclinic (P2₁/c), (-111)", "r²SCAN+rVV10": 3.125, "r²SCAN": 2.931, "PBEsol": 2.657, "LDA": 2.874, "one-shot HSE06": 2.669}, {"member": "monoclinic (P2₁/c), (111)", "r²SCAN+rVV10": 3.136, "r²SCAN": 2.938, "PBEsol": 2.692, "LDA": 2.935, "one-shot HSE06": 2.684}, {"member": "polar orthorhombic (Pca2₁), (111)", "note": "Its faces have over 11 μC/cm² of uncancelled charge."}, {"member": "tetragonal (P4₂/nmc), (101)", "note": "A film that we count as having left this phase is 0.10 J/m² lower in r²SCAN+rVV10. Any faces with which it leaves its phase are passed over, so its faces needn't be those that it has at other thicknesses. The bare film that its change counts from is only metastable, 0.09 J/m² over one that has left the phase, in r²SCAN+rVV10.", "r²SCAN+rVV10": 3.146, "r²SCAN": 2.952, "PBEsol": 2.726, "LDA": 2.971, "one-shot HSE06": 2.715}], "agreement": {"margin": 0.02, "all methods": {"on_each_member's_sign": {"agree": 3, "disagree": 0}, "on_each_pair's_order": {"agree": 1, "disagree": 0, "too_close_to_tell": 2}}, "r²SCAN against r²SCAN+rVV10": {"on_each_member's_sign": {"agree": 3, "disagree": 0}, "on_each_pair's_order": {"agree": 1, "disagree": 0, "too_close_to_tell": 2}, "mean_difference": -0.195, "mean_absolute_difference_as_percent_of_the_mean_size": 6.2, "mean_absolute_difference_in_changes_between_members_as_percent_of_their_mean_size": null}, "PBEsol against r²SCAN+rVV10": {"on_each_member's_sign": {"agree": 3, "disagree": 0}, "on_each_pair's_order": {"agree": 1, "disagree": 0, "too_close_to_tell": 2}, "mean_difference": -0.444, "mean_absolute_difference_as_percent_of_the_mean_size": 14.2, "mean_absolute_difference_in_changes_between_members_as_percent_of_their_mean_size": null}, "LDA against r²SCAN+rVV10": {"on_each_member's_sign": {"agree": 3, "disagree": 0}, "on_each_pair's_order": {"agree": 1, "disagree": 0, "too_close_to_tell": 2}, "mean_difference": -0.209, "mean_absolute_difference_as_percent_of_the_mean_size": 6.7, "mean_absolute_difference_in_changes_between_members_as_percent_of_their_mean_size": null}, "one-shot HSE06 against r²SCAN+rVV10": {"on_each_member's_sign": {"agree": 3, "disagree": 0}, "on_each_pair's_order": {"agree": 1, "disagree": 0, "too_close_to_tell": 2}, "mean_difference": -0.446, "mean_absolute_difference_as_percent_of_the_mean_size": 14.2, "mean_absolute_difference_in_changes_between_members_as_percent_of_their_mean_size": null}}}, {"quantity": "the film's energy over the compound's usual crystal, against free NH3 and H2O at 0 K, in meV per cation", "methods_and_checks": ["Single points, in VASP unless another code is named, on r²SCAN+rVV10 structures that the learned potential PET-MAD searched, at 0 K with static nuclei. One-shot HSE06 is HSE06's energy and levels on r²SCAN+rVV10's orbitals, without self-consistency. It hasn't been checked against measurements. A search with twice the effort, from another seed, found a lower form, by over 0.02 J/m², in 3 of 34 films with an ending or moved ions that keep their phase. The largest gain was 0.09 J/m², or 8% of their mean surface energy. The records give the forms so found, but a film with no such start may have missed as much."], "members": [{"member": "monoclinic (P2₁/c), (-111)", "r²SCAN+rVV10": 849.7, "r²SCAN": 796.9, "PBEsol": 722.5, "LDA": 781.5, "one-shot HSE06": 725.6}, {"member": "monoclinic (P2₁/c), (111)", "r²SCAN+rVV10": 951.2, "r²SCAN": 891.2, "PBEsol": 816.3, "LDA": 890.3, "one-shot HSE06": 814.0}, {"member": "polar orthorhombic (Pca2₁), (111)", "note": "Its faces have over 11 μC/cm² of uncancelled charge.", "r²SCAN+rVV10": 962.1, "r²SCAN": 920.3, "PBEsol": 844.3, "LDA": 901.0, "one-shot HSE06": 855.5}, {"member": "tetragonal (P4₂/nmc), (101)", "note": "A film that we count as having left this phase is 0.10 J/m² lower in r²SCAN+rVV10. Any faces with which it leaves its phase are passed over, so its faces needn't be those that it has at other thicknesses. The bare film that its change counts from is only metastable, 0.09 J/m² over one that has left the phase, in r²SCAN+rVV10.", "r²SCAN+rVV10": 1005.5, "r²SCAN": 971.2, "PBEsol": 895.5, "LDA": 943.5, "one-shot HSE06": 913.1}], "agreement": {"margin": 3.0, "all methods": {"on_each_member's_sign": {"agree": 4, "disagree": 0}, "on_each_pair's_order": {"agree": 6, "disagree": 0}}, "r²SCAN against r²SCAN+rVV10": {"on_each_member's_sign": {"agree": 4, "disagree": 0}, "on_each_pair's_order": {"agree": 6, "disagree": 0}, "mean_difference": -47.2, "mean_absolute_difference_as_percent_of_the_mean_size": 5.0, "mean_absolute_difference_in_changes_between_members_as_percent_of_their_mean_size": 18.4}, "PBEsol against r²SCAN+rVV10": {"on_each_member's_sign": {"agree": 4, "disagree": 0}, "on_each_pair's_order": {"agree": 6, "disagree": 0}, "mean_difference": -122.0, "mean_absolute_difference_as_percent_of_the_mean_size": 13.0, "mean_absolute_difference_in_changes_between_members_as_percent_of_their_mean_size": 17.6}, "LDA against r²SCAN+rVV10": {"on_each_member's_sign": {"agree": 4, "disagree": 0}, "on_each_pair's_order": {"agree": 6, "disagree": 0}, "mean_difference": -63.1, "mean_absolute_difference_as_percent_of_the_mean_size": 6.7, "mean_absolute_difference_in_changes_between_members_as_percent_of_their_mean_size": 4.8}, "one-shot HSE06 against r²SCAN+rVV10": {"on_each_member's_sign": {"agree": 4, "disagree": 0}, "on_each_pair's_order": {"agree": 6, "disagree": 0}, "mean_difference": -115.0, "mean_absolute_difference_as_percent_of_the_mean_size": 12.2, "mean_absolute_difference_in_changes_between_members_as_percent_of_their_mean_size": 31.8}}}, {"quantity": "the film's gap, in eV", "methods_and_checks": ["Single points, in VASP unless another code is named, on r²SCAN+rVV10 structures that the learned potential PET-MAD searched, at 0 K with static nuclei. One-shot HSE06 is HSE06's energy and levels on r²SCAN+rVV10's orbitals, without self-consistency. The crystals' ionisation energies in HSE06, one-shot or self-consistent, against 9 from photoemission on oxides and GaN: 7% off on average (our mark is 10%), and 3 are too large in size; the changes between them are 71% off (mark 50%), and 24 of 27 go the right way. This missed our marks. A search with twice the effort, from another seed, found a lower form, by over 0.02 J/m², in 3 of 34 films with an ending or moved ions that keep their phase. The largest gain was 0.09 J/m², or 8% of their mean surface energy. The records give the forms so found, but a film with no such start may have missed as much. With hydrogen on the faces, the levels depend on which of several nearly tied arrangements is lowest. In 33 of our first 94 watered films with several forms, those within 0.1 eV of each other differed by over 0.5 eV in the vacuum's step, and by up to 1.9 eV, or 30% of an ionisation energy. One-shot gaps are wider than self-consistent ones by 10% in TiO2, 32% in CeO2, and within 5% of them in our other compounds that had both."], "members": [{"member": "monoclinic (P2₁/c), (-111)", "r²SCAN+rVV10": 3.87, "one-shot HSE06": 4.54}, {"member": "monoclinic (P2₁/c), (111)", "r²SCAN+rVV10": 3.99, "one-shot HSE06": 4.82}, {"member": "polar orthorhombic (Pca2₁), (111)", "note": "Its faces have over 11 μC/cm² of uncancelled charge.", "r²SCAN+rVV10": 2.79, "one-shot HSE06": 3.53}, {"member": "tetragonal (P4₂/nmc), (101)", "note": "A film that we count as having left this phase is 0.10 J/m² lower in r²SCAN+rVV10. Any faces with which it leaves its phase are passed over, so its faces needn't be those that it has at other thicknesses. The bare film that its change counts from is only metastable, 0.09 J/m² over one that has left the phase, in r²SCAN+rVV10.", "r²SCAN+rVV10": 3.95, "one-shot HSE06": 4.77}], "agreement": {"margin": 0.05, "one-shot HSE06 against r²SCAN+rVV10": {"on_each_member's_sign": {"agree": 4, "disagree": 0}, "on_each_pair's_order": {"agree": 5, "disagree": 0, "too_close_to_tell": 1}, "mean_difference": 0.765, "mean_absolute_difference_as_percent_of_the_mean_size": 21.0, "mean_absolute_difference_in_changes_between_members_as_percent_of_their_mean_size": 15.2}}}, {"quantity": "the crystal's ionisation energy through the film's faces, as their mean, in eV", "methods_and_checks": ["Single points, in VASP unless another code is named, on r²SCAN+rVV10 structures that the learned potential PET-MAD searched, at 0 K with static nuclei. One-shot HSE06 is HSE06's energy and levels on r²SCAN+rVV10's orbitals, without self-consistency. The crystals' ionisation energies in HSE06, one-shot or self-consistent, against 9 from photoemission on oxides and GaN: 7% off on average (our mark is 10%), and 3 are too large in size; the changes between them are 71% off (mark 50%), and 24 of 27 go the right way. This missed our marks. A search with twice the effort, from another seed, found a lower form, by over 0.02 J/m², in 3 of 34 films with an ending or moved ions that keep their phase. The largest gain was 0.09 J/m², or 8% of their mean surface energy. The records give the forms so found, but a film with no such start may have missed as much. With hydrogen on the faces, the levels depend on which of several nearly tied arrangements is lowest. In 33 of our first 94 watered films with several forms, those within 0.1 eV of each other differed by over 0.5 eV in the vacuum's step, and by up to 1.9 eV, or 30% of an ionisation energy. One-shot gaps are wider than self-consistent ones by 10% in TiO2, 32% in CeO2, and within 5% of them in our other compounds that had both."], "members": [{"member": "monoclinic (P2₁/c), (-111)", "r²SCAN+rVV10": 4.9, "one-shot HSE06": 5.63}, {"member": "monoclinic (P2₁/c), (111)", "r²SCAN+rVV10": 5.65, "one-shot HSE06": 6.39}, {"member": "polar orthorhombic (Pca2₁), (111)", "note": "Its faces have over 11 μC/cm² of uncancelled charge."}, {"member": "tetragonal (P4₂/nmc), (101)", "note": "A film that we count as having left this phase is 0.10 J/m² lower in r²SCAN+rVV10. Any faces with which it leaves its phase are passed over, so its faces needn't be those that it has at other thicknesses. The bare film that its change counts from is only metastable, 0.09 J/m² over one that has left the phase, in r²SCAN+rVV10.", "r²SCAN+rVV10": 6.04, "one-shot HSE06": 6.75}], "agreement": {"margin": 0.05, "one-shot HSE06 against r²SCAN+rVV10": {"on_each_member's_sign": {"agree": 3, "disagree": 0}, "on_each_pair's_order": {"agree": 3, "disagree": 0}, "mean_difference": 0.727, "mean_absolute_difference_as_percent_of_the_mean_size": 13.1, "mean_absolute_difference_in_changes_between_members_as_percent_of_their_mean_size": 2.6}}}, {"quantity": "the energy of the change from the bare film, against free NH3 and H2O at 0 K, in eV for each (O replaced by NH)", "methods_and_checks": ["Single points, in VASP unless another code is named, on r²SCAN+rVV10 structures that the learned potential PET-MAD searched, at 0 K with static nuclei. One-shot HSE06 is HSE06's energy and levels on r²SCAN+rVV10's orbitals, without self-consistency. It hasn't been checked against measurements. A search with twice the effort, from another seed, found a lower form, by over 0.02 J/m², in 3 of 34 films with an ending or moved ions that keep their phase. The largest gain was 0.09 J/m², or 8% of their mean surface energy. The records give the forms so found, but a film with no such start may have missed as much."], "members": [{"member": "monoclinic (P2₁/c), (-111)", "r²SCAN+rVV10": 1.102, "r²SCAN": 1.134, "PBEsol": 1.005, "LDA": 1.005, "one-shot HSE06": 1.046}, {"member": "monoclinic (P2₁/c), (111)", "r²SCAN+rVV10": 1.066, "r²SCAN": 1.1, "PBEsol": 0.978, "LDA": 0.979, "one-shot HSE06": 1.011}, {"member": "polar orthorhombic (Pca2₁), (111)", "note": "Its faces have over 11 μC/cm² of uncancelled charge.", "r²SCAN+rVV10": 1.058, "r²SCAN": 1.094, "PBEsol": 0.964, "LDA": 0.962, "one-shot HSE06": 1.008}, {"member": "tetragonal (P4₂/nmc), (101)", "note": "A film that we count as having left this phase is 0.10 J/m² lower in r²SCAN+rVV10. Any faces with which it leaves its phase are passed over, so its faces needn't be those that it has at other thicknesses. The bare film that its change counts from is only metastable, 0.09 J/m² over one that has left the phase, in r²SCAN+rVV10.", "r²SCAN+rVV10": 1.108, "r²SCAN": 1.141, "PBEsol": 1.036, "LDA": 1.042, "one-shot HSE06": 1.055}], "agreement": {"margin": 0.03, "all methods": {"on_each_member's_sign": {"agree": 4, "disagree": 0}, "on_each_pair's_order": {"agree": 3, "disagree": 0, "too_close_to_tell": 3}}, "r²SCAN against r²SCAN+rVV10": {"on_each_member's_sign": {"agree": 4, "disagree": 0}, "on_each_pair's_order": {"agree": 4, "disagree": 0, "too_close_to_tell": 2}, "mean_difference": 0.0337, "mean_absolute_difference_as_percent_of_the_mean_size": 3.1, "mean_absolute_difference_in_changes_between_members_as_percent_of_their_mean_size": 7.0}, "PBEsol against r²SCAN+rVV10": {"on_each_member's_sign": {"agree": 4, "disagree": 0}, "on_each_pair's_order": {"agree": 3, "disagree": 0, "too_close_to_tell": 3}, "mean_difference": -0.0878, "mean_absolute_difference_as_percent_of_the_mean_size": 8.1, "mean_absolute_difference_in_changes_between_members_as_percent_of_their_mean_size": 43.5}, "LDA against r²SCAN+rVV10": {"on_each_member's_sign": {"agree": 4, "disagree": 0}, "on_each_pair's_order": {"agree": 3, "disagree": 0, "too_close_to_tell": 3}, "mean_difference": -0.0865, "mean_absolute_difference_as_percent_of_the_mean_size": 8.0, "mean_absolute_difference_in_changes_between_members_as_percent_of_their_mean_size": 54.8}, "one-shot HSE06 against r²SCAN+rVV10": {"on_each_member's_sign": {"agree": 4, "disagree": 0}, "on_each_pair's_order": {"agree": 4, "disagree": 0, "too_close_to_tell": 2}, "mean_difference": -0.0535, "mean_absolute_difference_as_percent_of_the_mean_size": 4.9, "mean_absolute_difference_in_changes_between_members_as_percent_of_their_mean_size": 10.8}}}, {"quantity": "the mean surface stress, in N/m", "methods_and_checks": ["Single points, in VASP unless another code is named, on r²SCAN+rVV10 structures that the learned potential PET-MAD searched, at 0 K with static nuclei. One-shot HSE06 is HSE06's energy and levels on r²SCAN+rVV10's orbitals, without self-consistency. It hasn't been checked against measurements. A search with twice the effort, from another seed, found a lower form, by over 0.02 J/m², in 3 of 34 films with an ending or moved ions that keep their phase. The largest gain was 0.09 J/m², or 8% of their mean surface energy. The records give the forms so found, but a film with no such start may have missed as much."], "members": [{"member": "monoclinic (P2₁/c), (-111)", "r²SCAN+rVV10": 1.83}, {"member": "monoclinic (P2₁/c), (111)", "r²SCAN+rVV10": 2.21}, {"member": "polar orthorhombic (Pca2₁), (111)", "note": "Its faces have over 11 μC/cm² of uncancelled charge."}, {"member": "tetragonal (P4₂/nmc), (101)", "note": "A film that we count as having left this phase is 0.10 J/m² lower in r²SCAN+rVV10. Any faces with which it leaves its phase are passed over, so its faces needn't be those that it has at other thicknesses. The bare film that its change counts from is only metastable, 0.09 J/m² over one that has left the phase, in r²SCAN+rVV10.", "r²SCAN+rVV10": 5.45}]}]}